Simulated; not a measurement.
{"formula": "V6PdGe", "space_group": "Pm-3", "property": "magnetocrystalline anisotropy and orbital moments", "method": {"name": "r²SCAN with spin–orbit coupling, in the projected form, by second variation, summed by tetrahedra, without the spins' canting", "program": "dft", "known_error": "On 20 ferromagnetic metals in our tests, given their measured structures and orders, it had the measured easy direction for 16 and the anisotropy constant within a factor of two for 10, but another order can reverse its sign. r²SCAN has no unique form for spins that can tilt. On 60 random magnets with small cells, in the DFT code but with smearing, older PAW data and coarser k-meshes, the spin–orbit part in its multicollinear form, which we trust less, differed from the projected form's by a median of 21%, and had the other sign for 6."}, "notes": ["The anisotropy is for 0 K, and includes the dipolar energy. We haven't tested the orbital moments against measurements.", "The remaining notes are on the crystal's structure and ground state.", "r²SCAN can give a metal moments that are too large, or that the real one lacks, and can choose the wrong order."], "caution": "The crystal's structure or ground state is in some doubt; see the notes after the results.", "values": {"anisotropy_constant_MJ_per_m3": -0.011, "anisotropy_energy_meV_per_magnetic_atom": -0.0013, "easy_plane_at_right_angles_to": "[111]", "direction_is_clear_of_the_k_point_error": false, "orbital_moments_μB": {"spins along [111]": {"V": -0.014}, "spins along [2 −1 −1]": {"V": -0.013}}}, "structure": {"cell": {"a": 4.789}, "sites": [["V", "6f", 0.2507, 0, 0.5], ["Pd", "1a", 0, 0, 0], ["Ge", "1b", 0.5, 0.5, 0.5]], "relaxed_in": "r²SCAN", "starting_structure": "a calculated one, made by putting other elements into a structure from the Materials Project or the Crystallography Open Database and relaxing it with the learned potential PET-OMat"}, "ground_state": {"method": "r²SCAN", "program": "dft", "energy_above_hull_meV_per_atom": 28, "magnetic_order": "antiferromagnetic"}, "notes_on_the_results": {"notes": ["In the calculated order, spins are opposed in all of the V–V pairs at 2.39 Å and in half at 2.93 Å. The real crystal's pattern can be another.", "Spin–orbit coupling is added to the collinear state by second variation. In r²SCAN the spin moments within atomic spheres are V ±0.87 μB.", "The spins come out lying in the plane at right angles to [111]. Along [111] they cost 0.0013 meV per magnetic atom more, so K = −0.0111 MJ/m³, to within about 0.0387 from the k-points and how they are summed. K is too near its error, so which direction is easier isn't settled. The order has less symmetry than the crystal, and these directions are for one of its domains.", "In meV per magnetic atom, the energy along [2 −1 −1] less that along [111] is made of −0.0018 from spin–orbit coupling in second variation with smearing, −0.0028 from removing the smearing and +0.0034 from the dipolar fields between the atoms (without a sample's shape). Half the change in each element's spin–orbit energy is V −0.0002, Pd −0.0009, Ge −0.0011. That splits what two elements cause together equally between them, and would add up to the first part if second order were exact. The shares leave out what removing the smearing adds, so they are at best a rough guide to which element causes the anisotropy.", "Orbital moments are means over a site's atoms, projected on orthogonalised (Löwdin) atomic orbitals, in second variation, and positive where parallel to the atom's spin.", "The dipolar part is summed over the spin density of the run without spin–orbit coupling. It leaves out each atom's field on itself, taking an atom to be all the points that lie nearest to it. With touching spheres as the atoms, it would be +0.0036 meV per magnetic atom, in place of +0.0034.", "In its projected form, r²SCAN sees the spin density only along the direction that is being tested, so a tilt of the spins away from that direction has no exchange field. Symmetry lets the spins cant when they lie along some of these directions. The projected form leaves out the energy of that canting, which can exceed the whole anisotropy, and reverse its sign.", "The finest k-mesh has 11,664 points. The directions' energies are summed on it by tetrahedra, which have no smearing but converge more slowly with the k-mesh. The density, the spin and orbital moments and the elements' shares have a Gaussian smearing of 0.1 eV. The PAW data and the cutoff, of 429 eV, are the defaults of the DFT code.", "The remaining notes are on the crystal's structure and ground state.", "In its magnetic order, a distortion strains the crystal by up to 0.7% and shifts atoms by up to 0.02 Å, which is averaged out in the structure that is given."]}, "run_times": {"this_property": ["r²SCAN single point (8 atoms, 432 k-points, spin-polarised): 27 s on 4 vCPUs (Intel Xeon).", "NumPy and SciPy, dipolar sum over the spin density: 2 s on 4 vCPUs (Intel Xeon).", "r²SCAN single point with force-theorem magnetic anisotropy, continued from the converged state, 2 runs (8 atoms, 432 k-points, spin-polarised): 6.1 min (3,456-point k-mesh for the non-self-consistent bands) and 17 min (11,664-point k-mesh for the non-self-consistent bands) on 4 vCPUs (Intel Xeon).", "Together these used 93 vCPU-minutes."]}}